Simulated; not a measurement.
{"formula": "CrP4", "space_group": "C2/m", "property": "altermagnetism and spin splitting", "method": {"name": "r²SCAN", "program": "dft", "known_error": "Its classing of a given order agreed with a second analysis for all 137 antiferromagnets in our tests, so it is as sure as the calculated order and structure."}, "notes": ["These values belong to the calculated collinear order, which may well not be the real one, and another order would have others.", "The remaining notes are on the crystal's structure and ground state.", "r²SCAN puts the magnetic metals Cr, Fe and Co too low in energy beside many of their compounds, so one that has been made can seem unstable, most of all where that element is among its competing phases.", "r²SCAN can give a metal moments that are too large, or that the real one lacks, and can choose the wrong order."], "caution": "The crystal's structure or ground state is in some doubt; see the notes after the results.", "values": {"is_altermagnet": false, "largest_spin_moment_within_a_sphere_μB": 2.07}, "structure": {"cell": {"a": 9.699, "b": 3.61, "c": 4.85, "beta": 107.51}, "sites": [["Cr", "2a", 0, 0, 0], ["P", "4i", 0.2287, 0, 0.3439], ["P", "4i", 0.4379, 0, 0.2635]], "relaxed_in": "r²SCAN", "starting_structure": "a calculated one from the Alexandria database"}, "ground_state": {"method": "r²SCAN", "program": "dft", "energy_above_hull_meV_per_atom": 10, "magnetic_order": "antiferromagnetic", "kind_of_order_is_decided_in_this_method": false}, "notes_on_the_results": {"notes": ["In the calculated order, spins are parallel out to 3.61 Å, and opposed in all of the Cr–Cr pairs at 4.85 Å and in all at 5.17 Å. The real crystal's pattern can be another.", "It isn't an altermagnet, since a translation takes one spin's atoms to the other's, which makes the two spins' bands the same at every k-point. None of the orders that were searched is one.", "The remaining notes are on the crystal's structure and ground state.", "The crystal's relaxation began in space group P-1 with 10 atoms in the primitive cell, and ended within 0.03 Å of the higher symmetry of space group C2/m.", "The crystal lies 10 meV per atom above another structure of this formula, one built by analogy with a form of MnP₄, in space group C2/c.", "The magnetic order is undecided, since the lowest states are too close to rank with confidence.", "Against the structure on which the magnetic orders were first compared, the lowest one's relaxation strains the crystal by up to 3.1% and shifts atoms by up to 0.06 Å."]}}